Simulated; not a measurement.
{"formula": "LiBa2AlGe2", "space_group": "Ibam", "property": "optical response and colour of a metal", "method": {"name": "r²SCAN", "program": "dft", "known_error": "In our tests on 21 metals, its reflectance near 633 nm missed the measured one by 4 percentage points in the median, but by 19 to 28 in copper, TiN and AuAl₂, and in an earlier test by 38 in VN."}, "notes": ["The spectrum is that of independent particles, without local fields or spin–orbit coupling. The free electrons' damping isn't calculated, but taken as 0.1 eV. The transitions between bands are smeared by 0.1 eV, and their lifetimes, which would smooth peaks and dips, are left out.", "A reflectance is a flat surface's at normal incidence, and the colour is that of its mirror reflection in daylight. They and ε are means over polarisations. The film is free-standing and has that mean ε, and the sunlight is AM1.5G. The sphere is far smaller than the wavelength, and a value for a range is a mean over photon energy. The dip is the lowest clear local minimum from 390 to 750 nm, and its place is only rough."], "caution": "Some of these results are doubtful; see the notes after them.", "values": {"unscreened_plasma_energy_of_free_electrons_eV": null, "polarisation_of_plasmon_and_onset": "none, as they are those of the mean ε", "lowest_plasmon_eV": null, "interband_onset_eV": null, "reflectance_percent": {"450 nm": 49, "550 nm": 46, "633 nm": 46, "650 nm": 46}, "permittivity_at_633_nm": {"ε1": 15, "ε2": 17}, "dip_in_reflectance": {"wavelength_nm": 400, "reflectance_percent": 43}, "interband_ε2": {"0.5 eV": 6.9, "0.75 eV": 5.6, "1 eV": 6.0, "1.25 eV": 8.0, "1.5 eV": 9.2, "2 eV": 18, "3 eV": 14, "5 eV": 6.1}, "colour_CIELAB": {"L*": 74, "a*": 1, "b*": -2, "C*": 2}, "sunlight_absorbed_by_an_opaque_piece_percent": 57, "daylight_through_a_10_nm_film_percent": 25, "width_of_hyperbolic_range_eV": 0.0, "absorption_of_a_small_sphere_in_water_um2_per_um3": {"400 to 700 nm": 11, "700 to 1350 nm": 2.5}, "mean_interband_ε2_from_800_to_2500_nm": 7.0}, "structure": {"cell": {"a": 6.554, "b": 15.273, "c": 6.491}, "sites": [["Li", "4a", 0, 0, 0.25], ["Ba", "8j", 0.2387, 0.1614, 0], ["Al", "4b", 0.5, 0, 0.25], ["Ge", "8j", 0.2313, 0.4044, 0]], "relaxed_in": "r²SCAN", "starting_structure": "a calculated one from the Alexandria database"}, "ground_state": {"method": "r²SCAN", "program": "dft", "energy_above_hull_meV_per_atom": 0, "magnetic_order": "none"}, "notes_on_the_results": {"notes": ["In this method it is a semimetal, whose few free carriers depend on how the Fermi level is smeared. Their plasma energy comes out about 1.0 eV (1.1 along a, 0.5 along b and 1.2 along c), which is too rough to count as a value, and the plasmon gets none either.", "Up to 8 eV, the mean ε₂ of the transitions between bands has local peaks of 19 at 2.7 eV and 17 at 3.6 eV. It is already over 1 at 0.3 eV, the lowest energy that is looked at, so no onset is given.", "At 633 nm, depending on the polarisation, it reflects 51% along a, 44% along b and 43% along c, a contrast of 8 points.", "The absorption of a small sphere of it in water has no strong, clear peak between 0.5 and 5 eV, but rises to 89 μm² per μm³ by 5 eV. The sphere's plasmon needs ε₁ near −3.5 and a small ε₂.", "From 3.45 eV to 3.70 eV, ε₁ is negative for one polarisation and positive for another. But to count as hyperbolic it has to be larger in size than ε₂ in both, and no such range is 0.05 eV wide. Within that stretch it comes nearest at 3.63 eV, where ε is 1.8 + 15i along a, −0.22 + 19i along b and −1.7 + 16i along c."]}, "run_times": {"this_property": ["r²SCAN single point with independent-particle optics (12 atoms, 200 k-points, 100-point k-mesh for the optics, 164 bands, k·p interpolation between the k-points): 2.9 min on 4 vCPUs (Intel Xeon)."]}}